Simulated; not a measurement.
{"formula": "K4Ce3PmS8", "space_group": "R-3m", "property": "magnetic ground state among collinear orders", "method": {"name": "r²SCAN+rVV10", "program": "our DFT code", "known_error": "On compounds of Ce, Yb and the actinides in our tests, it told rightly whether a magnet has a net moment or is an antiferromagnet in 29 of 41, and gave moments to 30 of 43 that have no magnetic order. Its competing phases and elements may have used any of our builds. Put on one zero, their energies agreed within 0.13 meV per atom in nine of ten, but about one magnetic run in fifty ended in another state."}, "notes": ["The moments are spins alone, and a site's is that within a sphere whose radius is about 0.4 of its atom's shortest bond.", "Pm is calculated as trivalent, with its 4f electrons held in the core, so their moment and levels are left out. Its PAW file is pslibrary's, regenerated with an added f projector that was set by agreement with VASP.", "r²SCAN leaves the 4f electron of trivalent Ce at the Fermi level, which can make an insulator a metal. A partly filled 4f shell has several states in r²SCAN, and a calculation can end in one that is up to 0.1 eV per atom above the lowest.", "Beside the open 4f shell of trivalent Ce, Eu or Yb, the gap in r²SCAN+rVV10 usually opens at the 4f levels, and was 4 to 8 times too narrow in our tests on five oxides.", "The moment on Ce is the spin alone, without the orbital moment, which opposes the spin and is usually larger."], "caution": "Some of these results are doubtful; see the notes after them.", "values": {"magnetic_order_without_the_4f_moments_of_Pm": "ferromagnetic", "kind_of_order_is_decided_in_this_method": false, "net_moment_without_the_4f_moments_of_Pm_μB_per_formula_unit": 3.0, "magnetisation_without_the_4f_moments_of_Pm_T": 0.079, "site_moments_without_the_4f_moments_of_Pm_μB": {"Ce": 0.99}, "list_of_orders": [{"order": "parallel spins", "energy_meV_per_magnetic_atom": 0}, {"order": "spins opposed in none of the Ce–Ce pairs at 4.20 Å, none at 7.27 Å and all at 7.66 Å", "energy_meV_per_magnetic_atom": 0.0}, {"order": "spins opposed in 2/3 of the Ce–Ce pairs at 4.20 Å, 1/3 at 7.27 Å and 1/3 at 7.66 Å", "energy_meV_per_magnetic_atom": 0.1}, {"order": "spins opposed in 2/3 of the Ce–Ce pairs at 4.20 Å, 2/3 at 7.27 Å and 1/3 at 7.66 Å", "energy_meV_per_magnetic_atom": 0.2}]}, "structure": {"cell": {"a": 8.399, "c": 21.789}, "sites": [["K", "3a", 0, 0, 0], ["K", "9e", 0.5, 0, 0], ["Ce", "9d", 0.5, 0, 0.5], ["Pm", "3b", 0, 0, 0.5], ["S", "6c", 0, 0, 0.2369], ["S", "18h", 0.1653, 0.8347, 0.5699]], "relaxed_in": "r²SCAN+rVV10", "starting_structure": "a calculated one from the Alexandria database"}, "ground_state": {"method": "r²SCAN+rVV10", "program": "our DFT code", "energy_above_hull_meV_per_atom": 0}, "notes_on_the_results": {"notes": ["By their coarse meshes of k-points, the list's energies can be several meV off.", "The magnetic order is undecided, since the lowest states are too close to rank with confidence. One of them has opposed spins and no net moment, and the values are for another.", "This is the lowest state found from six collinear starts. The list's distances and energies, per Ce, are from rougher runs with fewer k-points, on the structure relaxed from parallel spins. With the full k-points, and relaxed only where that promised a gain, the best other state lies within 0.1 meV per Ce of it. In the rougher runs, an opposed order at +0.1 meV per Ce has a gap in r²SCAN+rVV10 that is 0.06 eV wider than parallel spins'. The list leaves out further states, from +0.2 up."]}}